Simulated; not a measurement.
{"subject": "A step of wet etching: the Si–H bond of Si(SiH₃)(NH₂)(OH)–H, attacked in water by HF₂⁻, with 3 further water molecules", "context": "The cluster is a free molecule that stands for one site of silicon with nitrogen, with no lattice to hold it. The etchant is met in buffered and dilute HF. Clusters and etchants are crossed systematically, so this needn't be a workable etch, and one step's rate isn't a film's etch rate.", "cluster_smiles": "N[Si:1](O)([SiH3])[H:2]", "etchant_smiles": "[F-:3].F", "numbered_atoms": "1 is the centre, 2 leaves it, and 3 or an atom like it attacks. Protons on N, O, S and halogens are free to move, so the names are of the starting forms.", "total_charge": -1, "method": {"search": "A learned potential (OrbMol-v2), with a correction for the solvent that we fitted to DFT, searched at random for the complexes, intermediates and saddles, with protons passing directly or by way of the other molecules. It kept only paths on which the named etchant breaks the named bond, though a water may bind the centre too, and which leave the cluster's other bonds whole. So an attack by another of the molecules, on another bond or on a capping group may be faster. Most of that search ran on a quicker network that we taught to copy the potential, which then refined the lowest. All structures are closed shells, so no path by way of radicals, or of the solid's own electrons and holes, was searched.", "structures_and_vibrations": "B3LYP-D4 in PySCF, in a C-PCM continuum of water with SMD's radii (but at least 2 Å for metals), then converged the lowest candidates, followed each saddle downhill to both its ends by relaxations in short steps, and gave the vibrations, by differences of its forces. Its basis is def2-SVP on H to F, and def2-TZVP on heavier atoms without the main groups' f functions, with diffuse functions on N, chalcogens and halogens. Every structure, vibration and energy here is from DFT or beyond. ", "energies": "Final energies are single points by PySCF, in the def2-TZVPD basis with density fitting, in SMD's continuum of water at 25 °C, with SMD18's radii for Br and I and at least 2 Å for each metal. Elements past Kr have def2's scalar-relativistic core potentials, and there is no other relativity, no spin–orbit coupling and no counterpoise correction. The second continuum is C-PCM, with 1.2 times the van der Waals radii (1.32 Å for H, and at least 2.4 Å for metals) and no surface tensions. The values in a vacuum are on the same structures. There most ions with two or more negative charges don't bind their last electrons, which only the basis holds in. CCSD(T) is a composite estimate of its basis limit in a vacuum, with ωB97M-V's solvation energy added: Hartree–Fock in quadruple zeta, MP2's correlation extrapolated from triple and quadruple zeta (both by PySCF), and Psi4's DLPNO-CCSD(T) less its local MP2 in triple zeta, with its normal cut-offs, but for a tight one on pairs and looser ones on triples. The bases are jun-cc-pV(n+d)Z for H, B to F and Al to Cl, cc-pwCVnZ for the d block, and aug-cc-pwCVnZ less its highest diffuse shell for the heavier p block, with core potentials from Cu on. The d block's outer cores and the heavier p block's d shells are correlated, and other cores are frozen. On 14 small reactions of ours, the local approximation was 0.014 eV (0.6% of their mean size) from canonical CCSD(T) on average, and at most 0.04 eV (3%), and bound every complex a little too weakly.", "charges_and_bond_orders": "Charges, Wiberg's bond orders (both in intrinsic atomic orbitals) and frontier levels are ωB97M-V's in SMD. Atoms are numbered by their lines in that point's own structure, and angles are in degrees.", "free_energies": "A free energy adds to each method's energy the zero-point and thermal terms of a rigid rotor and harmonic oscillator, with Grimme's free-rotor entropy for soft modes, at 1 mol/L. Each state is the lowest arrangement that was found for it, with no symmetry number or entropy of conformers, so values are for one bond. Changes of conformer and of hydrogen bonds, the moves of protons away from an intermediate's centre or within the reactants' and products' complexes, and a metal's uptake of water are all taken to be fast.", "barriers_and_rates": "The barrier is the largest rise in free energy along the path, from the separate reactants, their complex, or any intermediate that is reached before that rise's top. B3LYP-D4, with estimated thermal terms, judges which minima off the path are so reached. But where such a minimum seemed deep enough to raise the barrier, and its way in lay within about 30 kJ/mol of that top, ωB97M-V at 25 °C settles it for all methods. Every method's barrier is along the path that is lowest by ωB97M-V, which needn't be its own lowest. Rates are Eyring's, with no tunnelling or recrossing. The continuum is that of pure water at 25 °C at every temperature, which is a rough stand-in for a hot or concentrated bath, and its own entropy is counted in the energy. Bringing molecules together costs a gas's entropy here, so a barrier from the separate reactants probably grows too fast with temperature, by roughly 15 kJ/mol in 100 K, and these rates give no reliable activation energy."}, "known_errors": "These calculations missed their check against measurements, in every method. On 31 measured rates of molecules in water, ωB97M-V's barriers are 13 kJ/mol (17%) off on average, which is over a hundredfold in rate. It orders 49 of 53 clearly different pairs of molecules' rates rightly, but its differences are about as far off as the measured ones are large. Against 19 etch rates of Si, Ge and their compounds, each taken as one site's barrier, it's 27 kJ/mol (30%) off, and orders only 16 of 21 clear pairs rightly, so it doesn't predict selectivities. Its 22 activation energies are 30 kJ/mol (51%) too low on average. No molecule tested an oxidation, fluoride's attack on Si, or any bond of Si or Ge but Si–O, and nothing tested HfO₂, ZrO₂, a low-k film or any III–V compound but AlN. For Si–Si and Si–H bonds, ωB97M-V's barriers are 4 kJ/mol (5%) off on average against five etch rates of silicon, in baths with no oxidant. In our own tests, three new searches in place of the one, with an earlier and less thorough way of following them up, moved 102 barriers by 4 kJ/mol (6%) on average, 13 of them by over 10, and by at most 26. Converging and vibrating the structures again in a triple-zeta basis on every atom moved 21 smaller cases' barriers by 1.2 kJ/mol (1.4%) on average, and by at most 4. The forces leave out the grid's response. Adding it, on a finer grid, moved 34 structures' free energies by 0.3 kJ/mol on average (0.4% of a typical barrier), and by at most 3.", "separate_reactants": {"about": "The zero of every level is the cluster alone at 1 mol/L, and the etchant together with its waters at 1 mol/L, each in the continuum. The etchant's waters are arranged as in a further search, for forms with fewer hydrogen bonds, whose softer vibrations lower the free energy. ", "cluster": {"centre": "Si2", "centre's_charge": 1.16, "centre's_neighbours": [{"atoms": "Si2–H7", "group": "H, which leaves", "length_ang": 1.481, "bond_order": 0.9, "charge": -0.18}, {"atoms": "Si2–N1", "group": "NH₂", "length_ang": 1.712, "bond_order": 0.89, "charge": -1.04, "hydrogen_bonds_accepted": 0, "angle_from_the_leaving_atom": 108}, {"atoms": "Si2–O3", "group": "OH", "length_ang": 1.674, "bond_order": 0.71, "charge": -0.92, "hydrogen_bonds_accepted": 0, "angle_from_the_leaving_atom": 102}, {"atoms": "Si2–Si4", "group": "SiH₃", "length_ang": 2.35, "bond_order": 0.94, "charge": 0.32, "angle_from_the_leaving_atom": 114}], "highest_filled_eV": -9.771, "lowest_empty_eV": 0.969}, "etchant_with_its_waters": {"molecules": "HF₂⁻ + 3 H₂O", "highest_filled_eV": -11.33, "imaginary_modes_counted_as_real_per_cm": ["52i"]}}, "mechanism": "associative: the centre takes a new group, and the bond breaks afterwards", "lowest_path_found": [{"point": "the reactants' complex", "molecules": "Si₂H₈NO⁺ + 2 F⁻ + 3 H₂O", "free_energy_at_25_C_kJ_per_mol": {"ωB97M-V": 37.3, "PBE0-D3(BJ)": 28.5, "r²SCAN-D4": 21.2, "LC-ωPBE-D3(BJ)": 35.8, "CCSD(T)": 43.9, "ωB97M-V in C-PCM": 41.4}, "energy_without_thermal_terms_by_ωB97M-V_kJ_per_mol": -47.3, "centre": "Si2", "centre's_charge": 1.15, "centre's_neighbours": [{"atoms": "Si2–H5", "group": "H, which leaves", "length_ang": 1.478, "bond_order": 0.91, "charge": -0.15}, {"atoms": "Si2–N1", "group": "NH₃", "length_ang": 1.831, "bond_order": 0.62, "charge": -0.82, "hydrogen_bonds_accepted": 0, "angle_from_the_leaving_atom": 105}, {"atoms": "Si2–O3", "group": "OH", "length_ang": 1.628, "bond_order": 0.84, "charge": -0.93, "hydrogen_bonds_accepted": 1, "angle_from_the_leaving_atom": 109}, {"atoms": "Si2–Si4", "group": "SiH₃", "length_ang": 2.35, "bond_order": 0.95, "charge": 0.36, "angle_from_the_leaving_atom": 113}]}, {"point": "saddle 1", "what": "Between the two ends of its descents, Si2–F7 forms.", "unstable_mode_per_cm": "74i", "that_mode_mostly_changes": ["Si2–F7"], "free_energy_at_25_C_kJ_per_mol": {"ωB97M-V": 45.1, "PBE0-D3(BJ)": 46.4, "r²SCAN-D4": 35.9, "LC-ωPBE-D3(BJ)": 47.6, "CCSD(T)": 53.8, "ωB97M-V in C-PCM": 53.7}, "energy_without_thermal_terms_by_ωB97M-V_kJ_per_mol": -37.7, "centre": "Si2", "centre's_charge": 1.15, "centre's_neighbours": [{"atoms": "Si2–H5", "group": "H, which leaves", "length_ang": 1.486, "bond_order": 0.88, "charge": -0.19}, {"atoms": "Si2–N1", "group": "NH₃", "length_ang": 1.838, "bond_order": 0.61, "charge": -0.8, "hydrogen_bonds_accepted": 0, "angle_from_the_leaving_atom": 100}, {"atoms": "Si2–O3", "group": "OH", "length_ang": 1.656, "bond_order": 0.78, "charge": -0.87, "hydrogen_bonds_accepted": 1, "angle_from_the_leaving_atom": 101}, {"atoms": "Si2–Si4", "group": "SiH₃", "length_ang": 2.336, "bond_order": 0.95, "charge": 0.38, "angle_from_the_leaving_atom": 112}, {"atoms": "Si2–F7", "group": "F", "length_ang": 2.452, "bond_order": 0.11, "charge": -0.7, "hydrogen_bonds_accepted": 2, "angle_from_the_leaving_atom": 173}], "other_imaginary_modes_counted_as_real_per_cm": ["20i"]}, {"point": "intermediate 1", "what": "an adduct", "molecules": "Si₂H₈NOF + F⁻ + 3 H₂O", "free_energy_at_25_C_kJ_per_mol": {"ωB97M-V": -16.2, "PBE0-D3(BJ)": -13.8, "r²SCAN-D4": -24.5, "LC-ωPBE-D3(BJ)": -11.2, "CCSD(T)": -10.2, "ωB97M-V in C-PCM": -13.1}, "energy_without_thermal_terms_by_ωB97M-V_kJ_per_mol": -99.1, "centre": "Si2", "centre's_charge": 1.24, "centre's_neighbours": [{"atoms": "Si2–H5", "group": "H, which leaves", "length_ang": 1.485, "bond_order": 0.86, "charge": -0.21}, {"atoms": "Si2–N1", "group": "NH₃", "length_ang": 2.061, "bond_order": 0.39, "charge": -0.77, "hydrogen_bonds_accepted": 0, "angle_from_the_leaving_atom": 85}, {"atoms": "Si2–O3", "group": "OH", "length_ang": 1.666, "bond_order": 0.73, "charge": -0.92, "hydrogen_bonds_accepted": 1, "angle_from_the_leaving_atom": 119}, {"atoms": "Si2–Si4", "group": "SiH₃", "length_ang": 2.356, "bond_order": 0.91, "charge": 0.28, "angle_from_the_leaving_atom": 122}, {"atoms": "Si2–F7", "group": "F", "length_ang": 1.745, "bond_order": 0.46, "charge": -0.64, "hydrogen_bonds_accepted": 1, "angle_from_the_leaving_atom": 92}]}, {"point": "saddle 2", "what": "Between the two ends of its descents, Si2–O10 forms and H19 moves from O10 to F7.", "unstable_mode_per_cm": "89i", "that_mode_mostly_changes": ["Si2–O10"], "free_energy_at_25_C_kJ_per_mol": {"ωB97M-V": 58.0, "PBE0-D3(BJ)": 62.9, "r²SCAN-D4": 51.9, "LC-ωPBE-D3(BJ)": 63.5, "CCSD(T)": 70.1, "ωB97M-V in C-PCM": 50.9}, "energy_without_thermal_terms_by_ωB97M-V_kJ_per_mol": -26.9, "centre": "Si2", "centre's_charge": 1.24, "centre's_neighbours": [{"atoms": "Si2–H5", "group": "H, which leaves", "length_ang": 1.494, "bond_order": 0.82, "charge": -0.25}, {"atoms": "Si2–N1", "group": "NH₃", "length_ang": 2.004, "bond_order": 0.44, "charge": -0.75, "hydrogen_bonds_accepted": 0, "angle_from_the_leaving_atom": 86}, {"atoms": "Si2–O3", "group": "OH", "length_ang": 1.745, "bond_order": 0.6, "charge": -0.89, "hydrogen_bonds_accepted": 1, "angle_from_the_leaving_atom": 91}, {"atoms": "Si2–Si4", "group": "SiH₃", "length_ang": 2.372, "bond_order": 0.88, "charge": 0.26, "angle_from_the_leaving_atom": 105}, {"atoms": "Si2–F6", "group": "F", "length_ang": 1.692, "bond_order": 0.5, "charge": -0.64, "hydrogen_bonds_accepted": 0, "angle_from_the_leaving_atom": 155}, {"atoms": "Si2–O10", "group": "OH₂", "length_ang": 2.45, "bond_order": 0.16, "charge": -0.76, "hydrogen_bonds_accepted": 1, "angle_from_the_leaving_atom": 76}], "other_changing_bonds": [{"atoms": "F7–H19", "length_ang": 1.397, "bond_order": 0.22}, {"atoms": "O10–H19", "length_ang": 1.048, "bond_order": 0.62}]}, {"point": "intermediate 2", "what": "an adduct", "molecules": "Si₂H₉NO₂F⁻ + HF + 2 H₂O", "free_energy_at_25_C_kJ_per_mol": {"ωB97M-V": 21.3, "PBE0-D3(BJ)": 25.5, "r²SCAN-D4": 12.2, "LC-ωPBE-D3(BJ)": 28.2, "CCSD(T)": 30.1, "ωB97M-V in C-PCM": 17.2}, "energy_without_thermal_terms_by_ωB97M-V_kJ_per_mol": -59.7, "centre": "Si2", "centre's_charge": 1.28, "centre's_neighbours": [{"atoms": "Si2–H5", "group": "H, which leaves", "length_ang": 1.52, "bond_order": 0.78, "charge": -0.29}, {"atoms": "Si2–N1", "group": "NH₃", "length_ang": 2.034, "bond_order": 0.39, "charge": -0.75, "hydrogen_bonds_accepted": 0, "angle_from_the_leaving_atom": 86}, {"atoms": "Si2–O3", "group": "OH", "length_ang": 1.781, "bond_order": 0.54, "charge": -0.9, "hydrogen_bonds_accepted": 1, "angle_from_the_leaving_atom": 95}, {"atoms": "Si2–Si4", "group": "SiH₃", "length_ang": 2.41, "bond_order": 0.82, "charge": 0.2, "angle_from_the_leaving_atom": 95}, {"atoms": "Si2–F6", "group": "F", "length_ang": 1.751, "bond_order": 0.43, "charge": -0.63, "hydrogen_bonds_accepted": 1, "angle_from_the_leaving_atom": 171}, {"atoms": "Si2–O10", "group": "OH", "length_ang": 1.862, "bond_order": 0.47, "charge": -0.8, "hydrogen_bonds_accepted": 1, "angle_from_the_leaving_atom": 88}]}, {"point": "saddle 3", "what": "Between the two ends of its descents, Si2–H5 breaks and H22 moves from F7 to H5.", "unstable_mode_per_cm": "423i", "that_mode_mostly_changes": ["F7–H22", "H5–H22", "Si2–H5"], "free_energy_at_25_C_kJ_per_mol": {"ωB97M-V": 50.8, "PBE0-D3(BJ)": 49.5, "r²SCAN-D4": 28.8, "LC-ωPBE-D3(BJ)": 58.1, "CCSD(T)": 63.2, "ωB97M-V in C-PCM": 51.8}, "energy_without_thermal_terms_by_ωB97M-V_kJ_per_mol": -17.4, "centre": "Si2", "centre's_charge": 1.46, "centre's_neighbours": [{"atoms": "Si2–H5", "group": "H, which leaves", "length_ang": 1.762, "bond_order": 0.34, "charge": -0.28}, {"atoms": "Si2–N1", "group": "NH₃", "length_ang": 2.012, "bond_order": 0.42, "charge": -0.75, "hydrogen_bonds_accepted": 0, "angle_from_the_leaving_atom": 85}, {"atoms": "Si2–O3", "group": "OH", "length_ang": 1.73, "bond_order": 0.6, "charge": -0.96, "hydrogen_bonds_accepted": 0, "angle_from_the_leaving_atom": 171}, {"atoms": "Si2–Si4", "group": "SiH₃", "length_ang": 2.404, "bond_order": 0.81, "charge": 0.2, "angle_from_the_leaving_atom": 78}, {"atoms": "Si2–F6", "group": "F", "length_ang": 1.703, "bond_order": 0.48, "charge": -0.65, "hydrogen_bonds_accepted": 0, "angle_from_the_leaving_atom": 86}, {"atoms": "Si2–O10", "group": "OH", "length_ang": 1.752, "bond_order": 0.59, "charge": -0.9, "hydrogen_bonds_accepted": 1, "angle_from_the_leaving_atom": 91}], "other_changing_bonds": [{"atoms": "H5–H22", "length_ang": 0.987, "bond_order": 0.41}, {"atoms": "F7–H22", "length_ang": 1.17, "bond_order": 0.38}], "other_imaginary_modes_counted_as_real_per_cm": ["4i"]}, {"point": "the products' complex", "molecules": "Si₂H₈NO₂F + F⁻ + H₂ + 2 H₂O", "free_energy_at_25_C_kJ_per_mol": {"ωB97M-V": -92.7, "PBE0-D3(BJ)": -81.9, "r²SCAN-D4": -102.6, "LC-ωPBE-D3(BJ)": -86.1, "CCSD(T)": -88.0, "ωB97M-V in C-PCM": -94.6}, "energy_without_thermal_terms_by_ωB97M-V_kJ_per_mol": -157.3, "centre": "Si2", "centre's_charge": 1.53, "centre's_neighbours": [{"atoms": "Si2–H5", "group": "H₂, which leaves", "length_ang": 3.594, "bond_order": 0, "charge": -0.0}, {"atoms": "Si2–N1", "group": "NH₃", "length_ang": 1.969, "bond_order": 0.44, "charge": -0.78, "hydrogen_bonds_accepted": 0}, {"atoms": "Si2–O3", "group": "OH", "length_ang": 1.682, "bond_order": 0.69, "charge": -0.88, "hydrogen_bonds_accepted": 1}, {"atoms": "Si2–Si4", "group": "SiH₃", "length_ang": 2.354, "bond_order": 0.88, "charge": 0.28}, {"atoms": "Si2–F6", "group": "F", "length_ang": 1.739, "bond_order": 0.47, "charge": -0.65, "hydrogen_bonds_accepted": 0}, {"atoms": "Si2–O10", "group": "OH", "length_ang": 1.682, "bond_order": 0.69, "charge": -0.88, "hydrogen_bonds_accepted": 1}]}], "another_path": {"mechanism": "associative: the centre takes a new group, and the bond breaks afterwards", "points": ["the reactants' complex", {"point": "saddle 4", "what": "Between the two ends of its descents, Si2–F7 forms.", "unstable_mode_per_cm": "113i", "that_mode_mostly_changes": ["Si2–F7"], "free_energy_at_25_C_kJ_per_mol": {"ωB97M-V": 62.4, "PBE0-D3(BJ)": 58.7, "r²SCAN-D4": 49.4, "LC-ωPBE-D3(BJ)": 66.8, "CCSD(T)": 71.9, "ωB97M-V in C-PCM": 57.3}, "energy_without_thermal_terms_by_ωB97M-V_kJ_per_mol": -16.3, "centre": "Si2", "centre's_charge": 1.17, "centre's_neighbours": [{"atoms": "Si2–H5", "group": "H, which leaves", "length_ang": 1.5, "bond_order": 0.85, "charge": -0.23}, {"atoms": "Si2–N1", "group": "NH₂", "length_ang": 1.749, "bond_order": 0.78, "charge": -0.99, "hydrogen_bonds_accepted": 1, "angle_from_the_leaving_atom": 101}, {"atoms": "Si2–O3", "group": "OH", "length_ang": 1.681, "bond_order": 0.71, "charge": -0.88, "hydrogen_bonds_accepted": 1, "angle_from_the_leaving_atom": 98}, {"atoms": "Si2–Si4", "group": "SiH₃", "length_ang": 2.337, "bond_order": 0.93, "charge": 0.34, "angle_from_the_leaving_atom": 108}, {"atoms": "Si2–F7", "group": "F", "length_ang": 2.339, "bond_order": 0.14, "charge": -0.72, "hydrogen_bonds_accepted": 1, "angle_from_the_leaving_atom": 176}]}, {"point": "intermediate 3", "what": "an adduct", "molecules": "Si₂H₇NOF⁻ + HF + 3 H₂O", "free_energy_at_25_C_kJ_per_mol": {"ωB97M-V": 43.1, "PBE0-D3(BJ)": 39.3, "r²SCAN-D4": 31.3, "LC-ωPBE-D3(BJ)": 48.1, "CCSD(T)": 50.0, "ωB97M-V in C-PCM": 38.0}, "energy_without_thermal_terms_by_ωB97M-V_kJ_per_mol": -35.0, "centre": "Si2", "centre's_charge": 1.21, "centre's_neighbours": [{"atoms": "Si2–H5", "group": "H, which leaves", "length_ang": 1.488, "bond_order": 0.86, "charge": -0.22}, {"atoms": "Si2–N1", "group": "NH₂", "length_ang": 1.772, "bond_order": 0.73, "charge": -0.99, "hydrogen_bonds_accepted": 1, "angle_from_the_leaving_atom": 118}, {"atoms": "Si2–O3", "group": "OH", "length_ang": 1.794, "bond_order": 0.54, "charge": -0.91, "hydrogen_bonds_accepted": 1, "angle_from_the_leaving_atom": 88}, {"atoms": "Si2–Si4", "group": "SiH₃", "length_ang": 2.359, "bond_order": 0.91, "charge": 0.29, "angle_from_the_leaving_atom": 122}, {"atoms": "Si2–F6", "group": "F", "length_ang": 1.833, "bond_order": 0.38, "charge": -0.66, "hydrogen_bonds_accepted": 1, "angle_from_the_leaving_atom": 87}]}, {"point": "saddle 5", "what": "Between the two ends of its descents, Si2–H5 breaks and H17 moves from F7 to H5.", "unstable_mode_per_cm": "448i", "that_mode_mostly_changes": ["Si2–H5", "H5–H17", "F7–H17"], "free_energy_at_25_C_kJ_per_mol": {"ωB97M-V": 58.7, "PBE0-D3(BJ)": 50.9, "r²SCAN-D4": 35.4, "LC-ωPBE-D3(BJ)": 66.8, "CCSD(T)": 67.6, "ωB97M-V in C-PCM": 53.9}, "energy_without_thermal_terms_by_ωB97M-V_kJ_per_mol": -12.4, "centre": "Si2", "centre's_charge": 1.4, "centre's_neighbours": [{"atoms": "Si2–H5", "group": "H, which leaves", "length_ang": 1.784, "bond_order": 0.38, "charge": -0.32}, {"atoms": "Si2–N1", "group": "NH₂", "length_ang": 1.751, "bond_order": 0.75, "charge": -1.01, "hydrogen_bonds_accepted": 1, "angle_from_the_leaving_atom": 88}, {"atoms": "Si2–O3", "group": "OH", "length_ang": 1.665, "bond_order": 0.73, "charge": -0.94, "hydrogen_bonds_accepted": 0, "angle_from_the_leaving_atom": 89}, {"atoms": "Si2–Si4", "group": "SiH₃", "length_ang": 2.341, "bond_order": 0.89, "charge": 0.29, "angle_from_the_leaving_atom": 80}, {"atoms": "Si2–F6", "group": "F", "length_ang": 1.704, "bond_order": 0.48, "charge": -0.65, "hydrogen_bonds_accepted": 0, "angle_from_the_leaving_atom": 177}], "other_changing_bonds": [{"atoms": "H5–H17", "length_ang": 1.062, "bond_order": 0.34}, {"atoms": "F7–H17", "length_ang": 1.096, "bond_order": 0.46}]}, "the products' complex"]}, "net_reaction": {"about": "That bond's reaction with the neutral reagent, between separate molecules in the continuum with no explicit water, each at 1 mol/L but for water, which is pure. Against eight measured equilibria, ωB97M-V's net reactions are 28 kJ/mol (109%) too favourable for the four in which HF replaces a borate's OH, and 6 (47%) off on average for the rest. Against the NBS tables (Wagman et al., J. Phys. Chem. Ref. Data 11, Suppl. 2, 1982), ωB97M-V in SMD hydrates a lone HF 14 kJ/mol (43%) too weakly, and a water 4 kJ/mol (16%) too strongly, which by itself makes the side with HF too high.", "smiles": "F + N[SiH](O)[SiH3] >> N[Si](O)(F)[SiH3] + [H][H]", "free_energy_at_25_C_kJ_per_mol": {"ωB97M-V": -125.7, "PBE0-D3(BJ)": -115.9, "r²SCAN-D4": -132.7, "LC-ωPBE-D3(BJ)": -120.7, "CCSD(T)": -123.8, "ωB97M-V in C-PCM": -130.3}, "energy_without_thermal_terms_by_ωB97M-V_kJ_per_mol": -120.5}, "other_saddles_or_held_points": {"about": "These are the structures' own B3LYP-D4 energies, with no thermal terms, above the reactants' complex. None is on the paths above.", "list": [{"between": ["intermediate 1", "an adduct"], "is_a_saddle": true, "energy_kJ_per_mol": 15.0, "changing_bonds_ang": ["Si–F 2.29"]}, {"between": ["the products' complex", "an adduct"], "is_a_saddle": true, "energy_kJ_per_mol": 65.5, "changing_bonds_ang": ["Si–H 2.01", "H–H 0.94", "O–H 1.35"]}]}, "starts_in_the_search": 8601, "series": ["Si(SiH₃)(OH)R–H, in which what changes is the group R on the centre", "Si(SiH₃)(NH₂)(OH)–H with each etchant"], "structures_ang": {"the separate cluster": ["N -0.739 -1.439 0.769", "Si -0.156 -0.535 -0.562", "O -1.309 0.124 -1.582", "Si 1.218 1.164 0.304", "H -1.067 -0.982 1.619", "H -1.198 -2.340 0.639", "H 0.556 -1.468 -1.465", "H -1.874 0.830 -1.233", "H 2.437 0.593 0.938", "H 0.485 1.947 1.337", "H 1.648 2.105 -0.766"], "the reactants' complex": ["N 0.554 1.195 -0.457", "Si -0.130 0.854 1.207", "O -0.107 -0.764 1.389", "Si -2.270 1.821 1.307", "H 0.837 1.464 2.145", "F 2.709 -0.196 -0.829", "F -0.962 -2.106 -0.482", "O 2.701 -1.465 1.488", "O -1.425 -0.103 -2.093", "O 1.376 -2.284 -1.840", "H 0.730 2.193 -0.628", "H -0.115 0.866 -1.189", "H -0.494 -1.363 0.634", "H -2.191 3.262 0.953", "H -3.187 1.132 0.363", "H -2.798 1.686 2.689", "H 0.526 -2.259 -1.344", "H 2.806 -1.001 0.617", "H 1.738 -1.405 1.637", "H -2.316 0.242 -1.933", "H 1.481 0.661 -0.621", "H 1.888 -1.515 -1.490", "H -1.351 -0.915 -1.521"], "saddle 1": ["N 0.943 1.396 -0.598", "Si -0.069 1.095 0.906", "O 0.230 -0.394 1.567", "Si -2.289 1.728 0.554", "H 0.631 1.989 1.864", "F 2.968 -0.195 -0.828", "F -0.972 -0.481 -0.740", "O -2.978 -2.126 -0.525", "O 3.036 -1.086 1.644", "O 1.087 -1.883 -1.741", "H 0.399 1.193 -1.445", "H 1.269 2.368 -0.660", "H -0.176 -1.095 1.026", "H -3.201 0.624 0.940", "H -2.635 2.916 1.383", "H -2.505 2.091 -0.869", "H 0.292 -1.404 -1.405", "H -2.207 -1.503 -0.615", "H -2.671 -2.957 -0.914", "H 3.097 -0.774 0.704", "H 1.821 0.761 -0.656", "H 1.840 -1.323 -1.436", "H 2.092 -0.941 1.846"], "intermediate 1": ["N 0.804 -1.941 -1.811", "Si -0.490 -0.364 -1.520", "O -0.743 -1.014 -0.008", "Si 1.247 1.204 -1.796", "H -1.231 -0.928 -2.677", "F -1.910 0.172 1.944", "F -1.644 0.934 -1.354", "O -1.968 2.568 0.897", "O 0.058 0.142 3.613", "O 1.459 -1.364 1.690", "H 1.193 -1.950 -2.760", "H 1.599 -1.959 -1.164", "H -1.266 -0.501 0.680", "H 2.607 0.602 -1.890", "H 1.254 2.149 -0.644", "H 1.041 2.019 -3.027", "H -1.837 2.270 -0.021", "H -1.971 1.700 1.383", "H -0.725 0.194 2.990", "H 0.381 1.052 3.691", "H 0.310 -2.832 -1.690", "H 1.102 -0.837 2.439", "H 0.730 -1.316 1.033"], "saddle 2": ["N 1.166 -0.706 1.333", "Si 0.370 -0.547 -0.500", "O -0.619 -0.199 -1.895", "Si 2.043 -1.846 -1.566", "H 0.916 0.844 -0.505", "F -0.663 -1.787 0.007", "F -3.438 -0.306 1.297", "O -1.810 2.214 -1.684", "O -0.224 1.554 3.074", "O -1.298 0.742 0.750", "H 1.149 -1.661 1.704", "H 2.145 -0.403 1.327", "H -1.368 1.349 -1.889", "H 1.457 -2.957 -2.378", "H 3.034 -2.495 -0.651", "H 2.858 -1.038 -2.525", "H -1.162 2.891 -1.929", "H 0.385 2.283 2.886", "H -2.210 0.274 0.968", "H 0.685 -0.106 2.016", "H -0.672 1.367 2.206", "H -1.229 -0.907 -2.148", "H -1.514 1.439 0.102"], "intermediate 2": ["N 0.923 2.131 0.708", "Si 0.535 0.367 -0.226", "O -1.096 0.994 -0.569", "Si 0.228 -1.812 -1.207", "H 1.169 0.990 -1.458", "F -0.042 -0.159 1.342", "F 3.926 1.486 0.409", "O -2.303 -1.650 1.829", "O -3.340 -0.451 -0.482", "O 2.236 -0.151 0.325", "H 1.924 2.355 0.717", "H 0.602 2.142 1.680", "H -1.449 -1.180 1.747", "H -1.091 -2.085 -1.876", "H 1.227 -2.082 -2.299", "H 0.399 -2.987 -0.284", "H -2.798 -1.318 1.046", "H -1.109 1.484 -1.403", "H 2.226 -0.661 1.149", "H 0.445 2.899 0.229", "H -2.493 0.078 -0.548", "H 3.165 0.705 0.377", "H -3.283 -1.094 -1.204"], "saddle 3": ["N -1.571 -0.321 -1.738", "Si -1.001 -0.004 0.165", "O -2.580 -0.546 0.618", "Si -1.425 2.344 -0.126", "H 0.504 0.562 -0.556", "F -0.312 -1.558 0.057", "F 2.100 -0.348 -1.683", "O 3.237 -2.017 0.063", "O 2.006 -1.149 2.461", "O -0.317 0.143 1.772", "H -2.509 0.042 -1.930", "H -0.935 0.106 -2.418", "H 4.188 -1.829 0.076", "H -1.235 2.774 -1.550", "H -0.458 3.180 0.657", "H -2.779 2.870 0.254", "H 2.866 -1.406 -0.618", "H -2.696 -0.536 1.578", "H -0.317 1.041 2.130", "H -1.594 -1.324 -1.944", "H 1.177 -0.694 2.176", "H 1.217 0.115 -1.072", "H 2.434 -1.445 1.628"], "the products' complex": ["N -0.462 -1.376 -0.073", "Si 0.585 -0.048 0.937", "O -0.854 0.802 1.121", "Si 1.260 -1.584 2.589", "H 0.177 2.873 -1.115", "F 1.483 1.185 1.771", "F -1.780 -0.604 -2.393", "O -2.776 1.284 -0.908", "O 0.569 0.232 -3.126", "O 1.515 0.132 -0.452", "H 0.127 -2.159 -0.375", "H -1.200 -1.784 0.509", "H 0.479 3.552 -0.954", "H 0.732 -2.967 2.405", "H 2.747 -1.683 2.621", "H 0.824 -1.123 3.937", "H -2.162 1.189 -0.153", "H -2.451 0.582 -1.537", "H 0.989 0.227 -2.243", "H -0.936 -1.021 -0.936", "H -0.356 -0.079 -2.925", "H -0.755 1.611 1.645", "H 2.244 0.762 -0.346"], "saddle 4": ["N 0.594 1.558 -0.075", "Si -0.516 0.830 1.065", "O -0.532 -0.850 1.112", "Si -2.625 1.822 1.239", "H 0.218 1.065 2.352", "F 3.239 -1.904 -0.407", "F -1.639 0.290 -0.914", "O 1.681 -2.374 1.832", "O 1.953 -0.298 -1.576", "O -0.374 -1.111 -2.622", "H 0.168 1.974 -0.903", "H 1.256 2.220 0.334", "H -1.021 -1.199 0.348", "H -2.866 2.804 0.146", "H -3.722 0.816 1.208", "H -2.794 2.579 2.518", "H -0.918 -0.575 -1.960", "H 2.281 -2.249 1.069", "H 0.887 -1.844 1.596", "H 1.537 0.374 -0.948", "H 2.646 -1.180 -0.934", "H -0.608 -2.037 -2.460", "H 1.159 -0.710 -2.021"], "intermediate 3": ["N -0.179 0.821 -1.066", "Si 1.014 -0.010 -0.053", "O 0.895 1.179 1.285", "Si 3.320 0.309 -0.437", "H 0.517 -1.052 0.885", "F 1.089 -1.335 -1.317", "F -2.992 -2.031 0.057", "O -1.509 1.127 2.479", "O -2.564 0.298 0.122", "O -0.984 -3.074 -1.551", "H -1.706 0.470 -0.401", "H -0.171 0.571 -2.055", "H 1.206 2.075 1.082", "H 3.842 1.610 0.082", "H 3.685 0.257 -1.884", "H 4.137 -0.751 0.229", "H -0.192 1.839 -0.984", "H -1.689 -2.716 -0.975", "H -1.761 2.028 2.733", "H -2.799 -0.975 0.105", "H -2.325 0.589 1.042", "H -0.597 1.212 2.079", "H -0.239 -2.441 -1.458"], "saddle 5": ["N 0.169 1.193 -1.329", "Si 1.318 0.621 -0.138", "O 1.521 -1.025 0.007", "Si 2.113 2.004 1.575", "H -0.036 0.514 1.018", "F 2.649 0.777 -1.190", "F -2.193 0.535 1.063", "O -0.961 -1.061 -2.560", "O -2.437 -1.815 -0.348", "O -0.330 -2.686 1.177", "H 0.559 1.764 -2.079", "H -0.691 1.622 -0.991", "H -2.503 -0.961 0.129", "H 1.151 3.126 1.783", "H 2.156 1.245 2.859", "H 3.462 2.622 1.394", "H -1.098 0.525 1.033", "H -1.502 -0.733 -3.294", "H -0.536 -0.245 -2.166", "H -1.961 -1.583 -1.183", "H -1.135 -2.440 0.651", "H -0.552 -2.458 2.092", "H 0.839 -1.541 0.498"]}, "run_times": ["search by a learned potential (OrbMol-v2) plus a model of solvation, 4 runs (11 to 23 atoms): 76 to 1,494 s each on 16 vCPUs (AMD EPYC).", "convergence of saddles, with the descents to their ends, by B3LYP-D4 in C-PCM water, in PySCF, 7 runs (23 atoms): 290 to 547 s each on 8 vCPUs (AMD EPYC, Intel Xeon).", "relaxation of the lowest candidates by B3LYP-D4 in C-PCM water, in PySCF, 5 runs (23 atoms): 210 to 332 s each on 8 vCPUs (AMD EPYC, Intel Xeon).", "vibrations by B3LYP-D4 in C-PCM water, in PySCF, 10 runs (23 atoms): 338 to 673 s each on 16 vCPUs (AMD EPYC, Intel Xeon).", "def2-TZVPD single points in PySCF, in four functionals in SMD water, and in ωB97M-V also in C-PCM and a vacuum, 16 runs (2 to 23 atoms): 5 to 681 s each on 4 vCPUs (AMD EPYC, Intel Xeon).", "relaxation of the lowest candidates by B3LYP-D4 in C-PCM water, in PySCF, 5 runs (2 to 12 atoms): 12 to 105 s each on 4 vCPUs (AMD EPYC).", "vibrations by B3LYP-D4 in C-PCM water, in PySCF, 5 runs (2 to 12 atoms): 4 to 189 s each on 4 vCPUs (AMD EPYC).", "search by a learned potential (OrbMol-v2) plus a model of solvation, 2 runs (2 atoms): 11 to 13 s each on 4 vCPUs (AMD EPYC)."]}